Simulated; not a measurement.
{"formula": "Cs2VBr5", "space_group": "I4mm", "property": "Bader charges", "method": {"name": "r²SCAN+U+rVV10 (U = 1 eV on V), with Bader's analysis of the density", "program": "our DFT code", "known_error": "In our tests on over 100 crystals, our DFT code's and VASP's mean charges of an element differed by 0.01 e in the median, and by about 0.3 e at most, in perchlorates, where our DFT code's match a calculation with all the electrons."}, "notes": ["Sites are numbered by element in the order of the structure's list, and are given only where an element's atoms differ by 0.05 e or more.", "A Bader charge is not an oxidation state: in a salt it's usually smaller, and in an alloy it also counts how the atoms share the space.", "Our own script averages the atoms' charges, and gives any maximum of the density on a bond between two like atoms of a non-metal or metalloid to those atoms.", "The remaining notes are on the crystal's structure and ground state.", "In our tests on five chlorides and bromides, the gap in r²SCAN with a U was up to 1.5 eV too narrow.", "r²SCAN+U+rVV10 can choose the wrong magnetic order, or give one to a crystal that really has none."], "caution": "The crystal's structure or ground state is in some doubt; see the notes after the results.", "values": {"mean_charges_e": {"Cs": 0.85, "V": 1.61, "Br": -0.66}, "charges_of_unlike_sites_e": {"Br1": -0.58, "Br2": -0.69}, "mean_basin_volumes_Å3": {"Cs": 38.3, "V": 11.5, "Br": 39.0}}, "structure": {"cell": {"a": 7.824, "c": 9.928}, "sites": [["Cs", "4b", 0, 0.5, 0], ["V", "2a", 0, 0, 0.2072], ["Br", "2a", 0, 0, 0.9672], ["Br", "8c", 0.224, 0.224, 0.2525]], "relaxed_in": "r²SCAN+U+rVV10 (U = 1 eV on V)", "starting_structure": "a calculated one from the Alexandria database"}, "ground_state": {"method": "r²SCAN+U+rVV10", "program": "our DFT code", "energy_above_hull_meV_per_atom": 66, "magnetic_order": "ferromagnetic", "kind_of_order_is_decided_in_this_method": false}, "notes_on_the_results": {"notes": ["The basins leave out 7% of the cell, where the density is under 0.001 electrons per bohr³.", "The remaining notes are on the crystal's structure and ground state.", "The magnetic order is undecided, since the lowest states are too close to rank with confidence. The spins lie 7.4 Å or more apart and hardly couple, so they would be paramagnetic at all but the lowest temperatures.", "The gap depends on the order: in r²SCAN+U+rVV10 and on the same k-points, another state, with opposed spins and no net moment, has a gap that is 0.07 eV wider."]}, "run_times": {"this_property": ["Our DFT code, r²SCAN+U+rVV10 single point with Bader charges (8 atoms, 128 k-points, spin-polarised): 2.5 min on 4 vCPUs (Intel Xeon)."]}}